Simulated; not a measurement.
{"formula": "BaPbCu2F8", "space_group": "I422", "property": "electric field gradients and quadrupole couplings", "method": {"name": "r²SCAN+U (U = 3 eV on Cu)", "program": "dft", "known_error": "In our tests on 74 crystals, none a known magnet or with a U, 83 quadrupole couplings lay typically 10% from the measured ones, but small ones can be far off, and in four salts with nearly degenerate d orbitals Fe's Mössbauer splittings were mostly 1.6 to 3 times too large."}, "notes": ["The gradients are for atoms at rest. Vzz is the tensor's principal value of largest size. A coupling is the size of eQVzz/h, for the isotope's tabulated quadrupole moment Q (Stone, IAEA, INDC(NDS)-0833, 2021).", "Spin–orbit coupling is left out, which can move the gradients at and beside Pb. In our tests it moved some heavy elements' by next to nothing, and Bi's in Bi₂Se₃ by over half.", "We haven't compared a gradient at Pb with measurement, so the known error doesn't cover it.", "The gradients are those of the magnetic state, whose order, uneven filling of the orbitals or slight distortion can give a site a gradient or an asymmetry that the structure's symmetry forbids. Where it makes a site's atoms differ, the largest is given. An NQR line leaves out the hyperfine field of that order, which would split it.", "The remaining notes are on the crystal's structure and ground state.", "In our tests on five chlorides and bromides, the gap in r²SCAN with a U was up to 1.5 eV too narrow. We have tested no fluoride, whose gap may be several eV too narrow.", "r²SCAN+U can choose the wrong magnetic order, or give one to a crystal that really has none.", "Where Cu is beyond divalent, the gap and the moments can be false: r²SCAN with a U gave both to LaCuO₃, whose films are paramagnetic metals (Wang et al., arXiv:2504.07369, 2025)."], "caution": "The crystal's structure or ground state is in some doubt; see the notes after the results.", "values": {"sites": {"Ba": {"Vzz_1e21_V_per_m2": 7.0, "asymmetry": 0.0, "isotope": "137Ba", "quadrupole_coupling_size_MHz": 39.9, "highest_NQR_line_MHz": 20.0}, "Pb": {"Vzz_1e21_V_per_m2": 2.71, "asymmetry": 0.0}, "Cu": {"Vzz_1e21_V_per_m2": -14.4, "asymmetry": 0.04, "Vzz_axis": "at right angles to c", "isotope": "63Cu", "quadrupole_coupling_size_MHz": 76.7, "highest_NQR_line_MHz": 38.3}, "F": {"Vzz_1e21_V_per_m2": 8.82, "asymmetry": 0.41}}}, "structure": {"cell": {"a": 5.845, "c": 10.883}, "sites": [["Ba", "2a", 0, 0, 0], ["Pb", "2b", 0, 0, 0.5], ["Cu", "4d", 0, 0.5, 0.25], ["F", "16k", 0.1566, 0.3276, 0.3708]], "relaxed_in": "r²SCAN+U (U = 3 eV on Cu)", "starting_structure": "a calculated one, made by putting other elements into a structure from the Materials Project or the Crystallography Open Database and relaxing it with the learned potential PET-OMat"}, "ground_state": {"method": "r²SCAN+U", "program": "dft", "energy_above_hull_meV_per_atom": 21, "magnetic_order": "antiferromagnetic", "kind_of_order_is_decided_in_this_method": false}, "notes_on_the_results": {"notes": ["Among the atoms of Cu, Vzz lies along 2 different directions.", "By Löwdin's projections, Cu's d orbitals hold 9.17 electrons, and dxy + dx²−y² − (dxz + dyz)/2 − dz² is −0.74, with z along the axis of Vzz. These counts move charge from anions to cations, so they compare only between sites with like neighbours, and to about 0.03 electron. A positive imbalance makes Vzz more positive, but uneven p orbitals, which aren't counted, often outweigh it.", "The remaining notes are on the crystal's structure and ground state.", "The magnetic order is undecided, since the lowest states are too close to rank with confidence.", "The gap depends on the order: in r²SCAN+U and on the same k-points, another state, with a net moment of 2.0 μB per formula unit, has a gap that is 0.26 eV narrower.", "The electrons with a U may settle in several states, and this is the lowest that a search found in this cell."]}, "run_times": {"this_property": ["r²SCAN+U single point with electric field gradients (24 atoms, 100 k-points, spin-polarised): 45 s on 16 vCPUs (Intel Xeon).", "r²SCAN+U single point (24 atoms, 100 k-points, spin-polarised): 53 s on 16 vCPUs (Intel Xeon).", "Together these used 26 vCPU-minutes."]}}